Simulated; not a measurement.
{"formula": "La2ScPt7P3", "space_group": "I-4m2", "property": "optical response and colour of a metal", "method": {"name": "r²SCAN", "program": "dft", "known_error": "In our tests on 21 metals, its reflectance near 633 nm missed the measured one by 4 percentage points in the median, but by 19 to 28 in copper, TiN and AuAl₂, and in an earlier test by 38 in VN."}, "notes": ["The spectrum is that of independent particles, without local fields or spin–orbit coupling. The free electrons' damping isn't calculated, but taken as 0.1 eV. The transitions between bands are smeared by 0.1 eV, and their lifetimes, which would smooth peaks and dips, are left out.", "A reflectance is a flat surface's at normal incidence, and the colour is that of its mirror reflection in daylight. They and ε are means over polarisations. The film is free-standing and has that mean ε, and the sunlight is AM1.5G. The sphere is far smaller than the wavelength, and a value for a range is a mean over photon energy.", "r²SCAN misplaces the f levels of La, so the transitions from or to them are unreliable.", "The lowest plasmon is taken as the first energy at which ε₁ rises through zero with an ε₂ under 2, or under 5 if that zero is sharp. The strongest peak of energy loss can lie far higher. Over 8 eV ε₁ often grazes zero, so the plasmon can be many eV wide, and another zero could have counted. Its energy hasn't been tested against measurement."], "values": {"unscreened_plasma_energy_of_free_electrons_eV": 3.02, "least_unscreened_plasma_energy_over_polarisations_eV": 1.92, "polarisation_of_plasmon_and_onset": "across c", "lowest_plasmon_eV": 14.09, "interband_onset_eV": null, "reflectance_percent": {"450 nm": 45, "550 nm": 52, "633 nm": 51, "650 nm": 52}, "permittivity_at_633_nm": {"ε1": 5.6, "ε2": 21}, "interband_ε2": {"0.5 eV": 24, "0.75 eV": 17, "1 eV": 25, "1.25 eV": 24, "1.5 eV": 24, "2 eV": 21, "3 eV": 14, "5 eV": 9.6}, "colour_CIELAB": {"L*": 77, "a*": -2, "b*": 7, "C*": 7}, "sunlight_absorbed_by_an_opaque_piece_percent": 49, "daylight_through_a_10_nm_film_percent": 23, "width_of_hyperbolic_range_eV": 0.0, "absorption_of_a_small_sphere_in_water_um2_per_um3": {"400 to 700 nm": 14, "700 to 1350 nm": 4.3}, "mean_interband_ε2_from_800_to_2500_nm": 22}, "structure": {"cell": {"a": 4.142, "c": 27.122}, "sites": [["La", "4e", 0, 0, 0.1656], ["Sc", "2a", 0, 0, 0], ["Pt", "2b", 0, 0, 0.5], ["Pt", "4e", 0, 0, 0.2918], ["Pt", "4f", 0, 0.5, 0.0718], ["Pt", "4f", 0, 0.5, 0.5725], ["P", "2c", 0, 0.5, 0.25], ["P", "4e", 0, 0, 0.3813]], "relaxed_in": "r²SCAN", "starting_structure": "a guess, made by putting other elements into another crystal's structure, and relaxing or resizing it with learned potentials"}, "ground_state": {"method": "r²SCAN", "program": "dft", "energy_above_hull_meV_per_atom": 0, "magnetic_order": "none"}, "notes_on_the_results": {"notes": ["The free electrons' plasma energy is 3.02 eV (3.4 across c and 1.9 along c). The plasmon is given for light polarised across c, where the crystal conducts best. That polarisation's ε₁ first rises through zero at 0.67 eV, but with an ε₂ of 20 that is too damped to count as a plasmon. The lowest zero that is sharp, or has little loss, is the plasmon at 14.09 eV.", "Up to 8 eV, the mean ε₂ of the transitions between bands has a local peak of 25 at 1.1 eV. For light polarised across c, the ε₂ of the transitions between bands is already over 1 at 0.3 eV, the lowest energy that is looked at, so no onset is given. A clear window, in which it stays under 1 just above the plasmon, is looked for only where the plasmon lies under 5 eV.", "At 633 nm, depending on the polarisation, it reflects 50% across c and 54% along c, a contrast of 3 points by the unrounded values.", "The absorption of a small sphere of it in water has no strong, clear peak between 0.5 and 5 eV, but rises to 47 μm² per μm³ by 5 eV. The sphere's plasmon needs ε₁ near −3.5 and a small ε₂.", "From 4.44 eV to 5.18 eV, ε₁ is negative for one polarisation and positive for another, and that is the widest of several such stretches. But to count as hyperbolic it has to be larger in size than ε₂ in both, and no such range is 0.05 eV wide. Within that stretch it comes nearest at 4.86 eV, where ε is 1.4 + 9.8i across c and −1.3 + 8.9i along c."]}, "run_times": {"this_property": ["r²SCAN single point with independent-particle optics (13 atoms, 256 k-points, 128-point k-mesh for the optics, 223 bands, k·p interpolation between the k-points): 2.9 min on 4 vCPUs (AMD EPYC)."]}}